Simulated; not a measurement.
{"formula": "K4Tl3MnO8", "space_group": "C2/m", "property": "electric field gradients and quadrupole couplings", "method": {"name": "r²SCAN", "program": "dft", "known_error": "In our tests on 74 crystals, none a known magnet or with a U, 83 quadrupole couplings lay typically 10% from the measured ones, but small ones can be far off, and in four salts with nearly degenerate d orbitals Fe's Mössbauer splittings were mostly 1.6 to 3 times too large."}, "notes": ["The gradients are for atoms at rest. Vzz is the tensor's principal value of largest size. A coupling is the size of eQVzz/h, for the isotope's tabulated quadrupole moment Q (Stone, IAEA, INDC(NDS)-0833, 2021). A site's number counts its element's sites in the structure's order.", "Spin–orbit coupling is left out, which can move the gradients at and beside Tl. In our tests it moved some heavy elements' by next to nothing, and Bi's in Bi₂Se₃ by over half.", "We haven't compared a gradient at Tl1 and Tl2 with measurement, so the known error doesn't cover it.", "The gradients are those of the magnetic state, whose order, uneven filling of the orbitals or slight distortion can give a site a gradient or an asymmetry that the structure's symmetry forbids. Where it makes a site's atoms differ, the largest is given. An NQR line leaves out the hyperfine field of that order, which would split it.", "The remaining notes are on the crystal's structure and ground state.", "r²SCAN can choose the wrong magnetic order, or give one to a crystal that really has none."], "caution": "Some of these results are doubtful; see the notes after them.", "structure": {"cell": {"a": 11.483, "b": 6.892, "c": 7.232, "beta": 122.95}, "sites": [["K", "2a", 0, 0, 0], ["K", "2b", 0, 0.5, 0], ["K", "4e", 0.25, 0.25, 0], ["Tl", "2c", 0, 0, 0.5], ["Tl", "4f", 0.25, 0.25, 0.5], ["Mn", "2d", 0, 0.5, 0.5], ["O", "4i", 0.2319, 0, 0.6984], ["O", "4i", 0.3004, 0, 0.3202], ["O", "8j", 0.0194, 0.2601, 0.3098]], "relaxed_in": "r²SCAN", "starting_structure": "a calculated one from the Alexandria database"}, "values": {"sites": {"K1": {"Vzz_1e21_V_per_m2": -3.37, "asymmetry": 0.68, "isotope": "39K", "quadrupole_coupling_size_MHz": 4.91, "highest_NQR_line_MHz": 2.64}, "K2": {"Vzz_1e21_V_per_m2": -4.55, "asymmetry": 0.19, "isotope": "39K", "quadrupole_coupling_size_MHz": 6.63, "highest_NQR_line_MHz": 3.34}, "K3": {"Vzz_1e21_V_per_m2": -4.97, "asymmetry": 0.41, "isotope": "39K", "quadrupole_coupling_size_MHz": 7.24, "highest_NQR_line_MHz": 3.72}, "Tl1": {"Vzz_1e21_V_per_m2": 15.5, "asymmetry": 0.79}, "Tl2": {"Vzz_1e21_V_per_m2": 23.1, "asymmetry": 0.98}, "Mn": {"Vzz_1e21_V_per_m2": 1.82, "asymmetry": 0.39, "Vzz_axis": "at 33° to its shortest bond (to O)", "isotope": "55Mn", "quadrupole_coupling_size_MHz": 14.5, "highest_NQR_line_MHz": 4.24}, "O1": {"Vzz_1e21_V_per_m2": -2.85, "asymmetry": 0.61, "isotope": "17O", "quadrupole_coupling_size_MHz": 1.77, "highest_NQR_line_MHz": 0.498}, "O2": {"Vzz_1e21_V_per_m2": 4.37, "asymmetry": 0.6, "isotope": "17O", "quadrupole_coupling_size_MHz": 2.71, "highest_NQR_line_MHz": 0.766}, "O3": {"Vzz_1e21_V_per_m2": -4.5, "asymmetry": 0.91, "isotope": "17O", "quadrupole_coupling_size_MHz": 2.78, "highest_NQR_line_MHz": 0.747}}}, "ground_state": {"method": "r²SCAN", "program": "dft", "energy_above_hull_meV_per_atom": 109, "magnetic_order": "antiferromagnetic", "kind_of_order_is_decided_in_this_method": false}, "notes_on_the_results": {"notes": ["By Löwdin's projections, Mn's d orbitals hold 5.05 electrons, and dxy + dx²−y² − (dxz + dyz)/2 − dz² is +0.22, with z along the axis of Vzz. These counts move charge from anions to cations, so they compare only between sites with like neighbours, and to about 0.03 electron. A positive imbalance makes Vzz more positive, but uneven p orbitals, which aren't counted, often outweigh it.", "Where the asymmetry is near 1, Vzz's sign and axis say little.", "The remaining notes are on the crystal's structure and ground state.", "The magnetic order is undecided, since the lowest states are too close to rank with confidence.", "The gap depends on the order: in r²SCAN and on the same k-points, another state, with a net moment of 4.0 μB per formula unit, has a gap that is 0.21 eV narrower.", "Without a U, the gap in r²SCAN of a compound with moments on an open d shell can be several times too narrow."]}, "run_times": {"this_property": ["r²SCAN single point with electric field gradients (32 atoms, 90 k-points, spin-polarised): 2.5 min on 16 vCPUs (Intel Xeon).", "r²SCAN single point (32 atoms, 90 k-points, spin-polarised): 2.0 min on 16 vCPUs (Intel Xeon).", "Together these used 71 vCPU-minutes."]}}